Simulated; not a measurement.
{"conductor": "W (bcc)", "space_group": "Im-3m (229)", "shape": "a free-standing (110) film", "atoms_in_the_bare_cut's_repeat": "W18", "nominal_thickness_nm_at_r²SCAN's_lattice": 4.04, "series": ["The (110) films of W (bcc)"], "about": "The ballistic conductance counts the channels that are open along the current, with the atoms at rest. It's the most that this perfect periodic structure could pass, with ideal contacts, and isn't a resistivity: a real line conducts far less once it's longer than a mean free path, and roughness can scatter its surface's states most.", "method": "Plane-wave PAW DFT in VASP, in r²SCAN, PBEsol, RPBE and PBEsol+SOC, at 450 eV, with the datasets W_sv, about 15 Å of vacuum and no dipole correction. The structure is r²SCAN's, and in PBEsol and RPBE it's scaled evenly to that method's own bulk volume, without being relaxed again. PBEsol+SOC adds spin–orbit coupling to PBEsol's converged potential, without further self-consistency. The self-consistent run, which gives the work function, has a Gaussian smearing of 0.06 eV, and k-points that span 60 Å or more. In its fixed potential we took the bands and their slopes at 330 k-points in r²SCAN. Our own script then continued each level linearly across its cell of that mesh, found the chemical potential at 300 K, and averaged the number of open channels over the electrons' energies. The bulk's values are calculated likewise, along the same direction. The nominal thickness is that of a layer that holds the conductor's atoms at the bulk's mean volume for an atom. The excess energy is at 0 K, over as much of the bulk crystal as its atoms make. 1 fΩ m² is 10⁻¹⁵ Ω m², and one quantum is 77.5 µS.", "structure_found_by": "It's a flat cut through the crystal. It keeps r²SCAN's bulk lattice along its plane, in the shortest repeat. PBEsol relaxed all its atoms, both as cut and from a shaken start with no symmetry. The shaken one ended no lower, to within 7 meV, so r²SCAN then relaxed the other. Longer repeats and other packings weren't searched, so it needn't be the lowest form, and a real film might reconstruct or break up. r²SCAN's relaxation has 0.1 eV of smearing, and k-points that span 40 Å or more. With those it also tried a start with parallel moments and one with mixed signs. No moment of 0.1 μB stayed that lowers the cell by 3 meV, so the final runs start with no spin.", "tests": "Our sums gave free electrons' exact conductance within 1% in one, two and three dimensions, but they can miscount at a node or a small gap, usually upwards, unless the mesh there is very fine. Several metals' bulk conductances are within about 1% of those that a second code, our DFT code, gave by another method, and CoSi's and CuAl2's within 3%. A finer mesh moved most tested bulks' by at most about 1%. In seven films, of Cu, Ru, Mo, NiAl, MoP, CoSi and NbAs, a cutoff of 600 eV, 5 Å more vacuum, denser k-points or a finer mesh for the bands moved r²SCAN's conductance by at most 1.1%, its excess energy by 0.4% and its work function by 0.03 eV (0.7%). ", "lab_check": "The conductance hasn't been checked against measurements. The work functions missed our check, on 24 clean faces of ten elements, in films of 1.5 nm or more, against Derry, Kern and Worth's recommended values (as arXiv:1902.07811 quotes them). On average r²SCAN's were 0.28 eV (5.9%) off, PBEsol's 0.20 eV (4.2%) and RPBE's 0.41 eV (8.7%), mostly too low, where our mark was 5%. Their changes between faces were 38 to 43% off, against a mark of 35%, though about 89% had the right sign.", "results": {"r²SCAN": {"ballistic_conductance_along": {"[1-1-1]": {"in_quanta_of_2e2_over_h_per_nm_of_width": 46.0, "per_area_of_the_cross_section_per_fOhm_m2": 0.883, "the_bulk's_per_fOhm_m2": 0.834, "over_the_bulk's": 1.06, "quanta_with_the_chemical_potential_shifted_by_eV": {"-0.2": 44.0, "-0.1": 44.3, "+0.1": 49.2, "+0.2": 54.2}, "conductivity_over_the_bulk's_if_all_states_had_one_lifetime": 0.944}, "[001]": {"in_quanta_of_2e2_over_h_per_nm_of_width": 47.8, "per_area_of_the_cross_section_per_fOhm_m2": 0.918, "the_bulk's_per_fOhm_m2": 0.875, "over_the_bulk's": 1.05, "quanta_with_the_chemical_potential_shifted_by_eV": {"-0.2": 47.0, "-0.1": 46.9, "+0.1": 50.7, "+0.2": 55.3}, "conductivity_over_the_bulk's_if_all_states_had_one_lifetime": 0.959}}, "density_of_states_at_the_chemical_potential_per_eV_and_atom_of_the_conductor": 0.435, "the_bulk's_density_of_states": 0.37, "work_function_eV": 4.86, "excess_energy_eV_per_atom": 0.174, "excess_energy_per_nominal_surface_J_m2": 3.53}, "PBEsol": {"lengths_scaled_by": 0.9949, "ballistic_conductance_along": {"[1-1-1]": {"in_quanta_of_2e2_over_h_per_nm_of_width": 51.1, "per_area_of_the_cross_section_per_fOhm_m2": 0.985, "the_bulk's_per_fOhm_m2": 0.953, "over_the_bulk's": 1.03, "quanta_with_the_chemical_potential_shifted_by_eV": {"-0.2": 47.8, "-0.1": 48.0, "+0.1": 55.6, "+0.2": 60.9}, "conductivity_over_the_bulk's_if_all_states_had_one_lifetime": 0.924}, "[001]": {"in_quanta_of_2e2_over_h_per_nm_of_width": 52.8, "per_area_of_the_cross_section_per_fOhm_m2": 1.02, "the_bulk's_per_fOhm_m2": 0.989, "over_the_bulk's": 1.03, "quanta_with_the_chemical_potential_shifted_by_eV": {"-0.2": 50.4, "-0.1": 50.4, "+0.1": 57.4, "+0.2": 61.7}, "conductivity_over_the_bulk's_if_all_states_had_one_lifetime": 0.939}}, "density_of_states_at_the_chemical_potential_per_eV_and_atom_of_the_conductor": 0.51, "the_bulk's_density_of_states": 0.442, "work_function_eV": 4.89, "excess_energy_eV_per_atom": 0.175, "excess_energy_per_nominal_surface_J_m2": 3.58}, "RPBE": {"lengths_scaled_by": 1.008, "ballistic_conductance_along": {"[1-1-1]": {"in_quanta_of_2e2_over_h_per_nm_of_width": 47.4, "per_area_of_the_cross_section_per_fOhm_m2": 0.903, "the_bulk's_per_fOhm_m2": 0.862, "over_the_bulk's": 1.05, "quanta_with_the_chemical_potential_shifted_by_eV": {"-0.2": 44.8, "-0.1": 45.1, "+0.1": 51.8, "+0.2": 57.4}, "conductivity_over_the_bulk's_if_all_states_had_one_lifetime": 0.926}, "[001]": {"in_quanta_of_2e2_over_h_per_nm_of_width": 49.3, "per_area_of_the_cross_section_per_fOhm_m2": 0.938, "the_bulk's_per_fOhm_m2": 0.901, "over_the_bulk's": 1.04, "quanta_with_the_chemical_potential_shifted_by_eV": {"-0.2": 47.3, "-0.1": 47.5, "+0.1": 53.1, "+0.2": 58.5}, "conductivity_over_the_bulk's_if_all_states_had_one_lifetime": 0.944}}, "density_of_states_at_the_chemical_potential_per_eV_and_atom_of_the_conductor": 0.504, "the_bulk's_density_of_states": 0.428, "work_function_eV": 4.65, "excess_energy_eV_per_atom": 0.156, "excess_energy_per_nominal_surface_J_m2": 3.1}, "PBEsol+SOC": {"lengths_scaled_by": 0.9949, "ballistic_conductance_along": {"[1-1-1]": {"in_quanta_of_2e2_over_h_per_nm_of_width": 47.1, "per_area_of_the_cross_section_per_fOhm_m2": 0.908, "the_bulk's_per_fOhm_m2": 0.869, "over_the_bulk's": 1.04, "quanta_with_the_chemical_potential_shifted_by_eV": {"-0.2": 44.4, "-0.1": 44.9, "+0.1": 50.2, "+0.2": 55.1}, "conductivity_over_the_bulk's_if_all_states_had_one_lifetime": 0.923}, "[001]": {"in_quanta_of_2e2_over_h_per_nm_of_width": 48.5, "per_area_of_the_cross_section_per_fOhm_m2": 0.936, "the_bulk's_per_fOhm_m2": 0.89, "over_the_bulk's": 1.05, "quanta_with_the_chemical_potential_shifted_by_eV": {"-0.2": 46.5, "-0.1": 46.8, "+0.1": 51.0, "+0.2": 55.5}, "conductivity_over_the_bulk's_if_all_states_had_one_lifetime": 0.953}}, "density_of_states_at_the_chemical_potential_per_eV_and_atom_of_the_conductor": 0.485, "the_bulk's_density_of_states": 0.411}}, "agreement_on_the_conductance_per_area": {"[1-1-1]": {"range_across_methods_as_percent_of_their_mean": 11, "it_is": "within 3% of the bulk's in at least one method"}, "[001]": {"range_across_methods_as_percent_of_their_mean": 11, "it_is": "within 3% of the bulk's in at least one method"}}, "inside_the_film": {"about": "In r²SCAN. The shares of the conductance along [1-1-1] weigh each state by its projections on the atoms' spheres, which favour d orbitals.", "layers": 18, "spacings_of_the_top_layers_in_the_bulk_and_here_A": [[2.244, 2.16], [2.244, 2.252], [2.244, 2.241]], "percent_of_the_conductance_by_layer_from_the_top": [["W", 10.4], ["W", 5.0], ["W", 5.2], ["W", 4.9], ["W", 4.8], ["W", 4.8], ["W", 4.9], ["W", 5.0], ["W", 5.0], ["W", 5.0], ["W", 5.0], ["W", 4.9], ["W", 4.8], ["W", 4.8], ["W", 4.9], ["W", 5.2], ["W", 5.0], ["W", 10.4]], "surface_states": {"about": "States with over three quarters of their weight within 5 Å of the outermost atoms. We haven't tested which of them are topological.", "percent_of_the_conductance": 16, "percent_of_the_atoms_that_lie_there": 33}}, "structure_in_r²SCAN": {"repeat_A": [[2.7477, 0.0, 0.0], [-0.9159, 2.5906, 0.0]], "currents'_directions": {"[1-1-1]": [1.0, 0.0, 0.0], "[001]": [0.577, 0.816, 0.0]}, "atoms_A": [["W", 0.916, 1.295, 7.571], ["W", 0.0, 0.0, 9.731], ["W", 0.916, 1.295, 11.983], ["W", 0.0, 0.0, 14.224], ["W", 0.916, 1.295, 16.467], ["W", 0.0, 0.0, 18.706], ["W", 0.916, 1.295, 20.949], ["W", 0.0, 0.0, 23.191], ["W", 0.916, 1.295, 25.429], ["W", 0.0, 0.0, 27.671], ["W", 0.916, 1.295, 29.909], ["W", 0.0, 0.0, 32.151], ["W", 0.916, 1.295, 34.394], ["W", 0.0, 0.0, 36.633], ["W", 0.916, 1.295, 38.876], ["W", 0.0, 0.0, 41.117], ["W", 0.916, 1.295, 43.369], ["W", 0.0, 0.0, 45.529]]}, "run_times": ["r²SCAN relaxation of a bulk crystal, in VASP, 2 runs (1 atoms): 13 to 32 s each on 16 vCPUs (AMD EPYC, Intel Xeon).", "r²SCAN bands of a bulk crystal, in VASP (1 atoms): 272 s on 16 vCPUs (AMD EPYC).", "PBEsol relaxation of a bulk crystal, in VASP, 2 runs (1 atoms): 5 to 12 s each on 16 vCPUs (AMD EPYC).", "PBEsol bands of a bulk crystal, in VASP (1 atoms): 67 s on 16 vCPUs (Intel Xeon).", "RPBE relaxation of a bulk crystal, in VASP, 2 runs (1 atoms): 11 to 16 s each on 16 vCPUs (AMD EPYC, Intel Xeon).", "RPBE bands of a bulk crystal, in VASP (1 atoms): 48 s on 16 vCPUs (Intel Xeon).", "PBEsol bands with spin–orbit coupling of a bulk crystal, in VASP (1 atoms): 193 s on 16 vCPUs (Intel Xeon).", "PBEsol relaxation of a film, in VASP, 2 runs (18 atoms): 2,339 to 4,276 s each on 16 vCPUs (AMD EPYC, Intel Xeon).", "r²SCAN relaxation of a film, in VASP (18 atoms): 12,320 s on 16 vCPUs (AMD EPYC).", "r²SCAN single point of a film, in VASP, 2 runs (18 atoms): 8,820 to 9,511 s each on 16 vCPUs (AMD EPYC).", "r²SCAN bands of a film, in VASP (18 atoms): 13,440 s on 16 vCPUs (Intel Xeon).", "r²SCAN single point of a bulk crystal, in VASP (1 atoms): 51 s on 16 vCPUs (Intel Xeon).", "PBEsol bands of a film, in VASP (18 atoms): 3,669 s on 16 vCPUs (Intel Xeon).", "PBEsol single point of a bulk crystal, in VASP (1 atoms): 38 s on 16 vCPUs (Intel Xeon).", "RPBE bands of a film, in VASP (18 atoms): 3,760 s on 16 vCPUs (Intel Xeon).", "RPBE single point of a bulk crystal, in VASP (1 atoms): 40 s on 16 vCPUs (Intel Xeon).", "PBEsol bands with spin–orbit coupling of a film, in VASP (18 atoms): 17,117 s on 16 vCPUs (AMD EPYC)."]}